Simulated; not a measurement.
{"formula": "Bi2ZrO5", "space_group": "Pnma", "property": "orbital make-up of the electronic states", "method": {"name": "r²SCAN, with Löwdin's projections of the states", "program": "our DFT code", "known_error": "In our tests on 61 crystals, our DFT code and VASP agreed within 0.05 eV on a centre and 1 point on a share nine times in ten, but another choice of orbitals often changes a share by 10 to 60% of itself, and typically moves a centre by 0.1 eV, or by 0.3 for an early metal's d and 0.7 for a metal's p."}, "notes": ["Our DFT code projects the states on free atoms' orbitals, made orthogonal by Löwdin's method, and our own script averages over energy, so counts and shares are approximate.", "A shell's centre is the mean energy of the middle 80% of its filled states, over all its element's atoms, and its marks are the means around their 10% and 90% points. Its count includes its share of the bonds, so a formally empty shell has one too.", "What a shell has below the lowest energy that is counted, as in the 2s bands of N, O and F, is left out, so its count can be short.", "Energies are from the valence-band top, and states are counted down to −12 eV, or −17 for Bi 6s. A shell may have gaps between its marks, so its centre is a mean and needn't be a level. Weight in a distant band can pull a mark far out, and the centre too.", "The shares of the highest filled and the lowest empty state are means over any states that are degenerate with them. Those within 0.3 eV can differ, since a flatter band nearby can outweigh that state.", "The rest of the states lies in shells that aren't named, such as most elements' outer s, or in no orbital, as between the atoms. Most metals' empty p shells aren't projected on, so their neighbours' counts and shares take in part of that weight.", "These states are calculated without spin–orbit coupling, which would split Bi 6p.", "The remaining notes are on the crystal's structure and ground state.", "The gap in r²SCAN is typically 20 to 30% too narrow, by our tests.", "With spin–orbit coupling a gap in r²SCAN is usually too narrow, so it needn't be nearer the real one than the gap without."], "caution": "The crystal's structure or ground state is in some doubt; see the notes after the results.", "values": {"filled_shells": {"Bi 6s": {"electrons_per_atom": 1.8, "centre_eV": -8.72, "lower_mark_eV": -10.5, "upper_mark_eV": -1.3}, "Bi 6p": {"electrons_per_atom": 1.3, "centre_eV": -4.39, "lower_mark_eV": -5.9, "upper_mark_eV": -2.1}, "Zr 4d": {"electrons_per_atom": 1.7, "centre_eV": -3.99, "lower_mark_eV": -5.9, "upper_mark_eV": -2.1}, "O 2p": {"electrons_per_atom": 5.0, "centre_eV": -3.11, "lower_mark_eV": -5.6, "upper_mark_eV": -1.4}}, "shares_within_0.3_eV_of_the_valence_band_top_percent": {"O 2p": 72, "Bi 6s": 20, "Bi 6p": 4, "Zr 4d": 2, "the rest": 1}, "shares_within_0.3_eV_of_the_conduction_band_bottom_percent": {"Bi 6p": 60, "O 2p": 11, "Zr 4d": 9, "Bi 6s": 3, "the rest": 17}, "shares_of_the_highest_filled_state_percent": {"O 2p": 74, "Bi 6s": 21, "Bi 6p": 3, "Zr 4d": 1, "the rest": 1}, "shares_of_the_lowest_empty_state_percent": {"Bi 6p": 65, "O 2p": 7, "Zr 4d": 5, "Bi 6s": 4, "the rest": 18}}, "structure": {"cell": {"a": 9.943, "b": 6.845, "c": 6.28}, "sites": [["Bi", "8d", 0.1731, 0.0003, 0.0208], ["Zr", "4c", 0.4978, 0.25, 0.9387], ["O", "4c", 0.2069, 0.25, 0.6632], ["O", "4c", 0.314, 0.25, 0.1345], ["O", "4c", 0.4917, 0.25, 0.587], ["O", "8d", 0.0843, 0.0308, 0.3464]], "relaxed_in": "r²SCAN", "starting_structure": "a calculated one from the Alexandria database"}, "ground_state": {"method": "r²SCAN", "program": "our DFT code", "energy_above_hull_meV_per_atom": 53, "magnetic_order": "none"}, "notes_on_the_results": {"notes": ["The remaining notes are on the crystal's structure and ground state.", "The ground state's band edges weren't searched for again with spin–orbit coupling, so its gap with that may be too wide."]}, "run_times": {"this_property": ["Our DFT code, r²SCAN single point with density of states (32 atoms, 48 k-points, 432-point k-mesh for the density of states): 53 s on 16 vCPUs (AMD EPYC)."]}}